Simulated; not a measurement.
{"formula": "CrSb2Se4", "space_group": "C2/m", "property": "band gap", "method": {"name": "HSE06, without phonons or spin–orbit coupling", "program": "dft", "known_error": "In our tests on 44 magnetic insulators of 3d metals, HSE06 missed the measured gap, mostly an edge of absorption, by 0.7 eV on average, and was usually too wide."}, "notes": ["The least direct gap is taken within one spin.", "HSE06's band edges were sought on its k-mesh, at points where the ground state's bands lie at or near their edges, and where its own levels pointed to a narrower gap. So a place that symmetry doesn't fix is usually taken from those bands, and is only rough.", "HSE06 can open a false gap in a magnetic chalcogenide, pnictide or intermetallic compound of V, Cr, Fe, Co or Ni that is really a metal, or make a real gap far too wide: in one of our tests three times the measured one.", "HSE06 with spin–orbit coupling isn't set up here for magnets.", "Spin–orbit coupling, which is left out, may change this gap.", "Coordinates of k are in the reciprocal axes of the conventional cell.", "The remaining notes are on the crystal's structure and ground state.", "Without a U, r²SCAN+rVV10 can turn an insulating sulfide or selenide with moments into a metal, as r²SCAN did GaV₄S₈ in our tests, though most such metals had no gap in HSE06 either.", "r²SCAN+rVV10 can give a metal moments that are too large, or that the real one lacks, and can choose the wrong order."], "structure": {"cell": {"a": 12.977, "b": 3.991, "c": 15.242, "beta": 115.29}, "sites": [["Cr", "2a", 0, 0, 0], ["Cr", "2c", 0, 0, 0.5], ["Sb", "4i", 0.2283, 0, 0.3756], ["Sb", "4i", 0.3541, 0, 0.1335], ["Se", "4i", 0.0132, 0, 0.171], ["Se", "4i", 0.1608, 0, 0.673], ["Se", "4i", 0.345, 0, 0.9576], ["Se", "4i", 0.3993, 0, 0.5518]], "relaxed_in": "r²SCAN+rVV10", "starting_structure": "a guess, made by putting other elements into another crystal's structure, and relaxing or resizing it with learned potentials"}, "values": {"band_gap_eV": 0.17, "gap_type": "indirect", "valence_top_at": "near k = (0, 0.22, 0)", "conduction_bottom_at": "zone-boundary point k = (0, 0, 0.5)", "least_direct_gap_eV": 0.32, "least_direct_gap_at": "zone-boundary point k = (1, 0, −1)", "band_gap_with_spin_orbit_eV": null}, "ground_state": {"method": "r²SCAN+rVV10", "program": "dft", "energy_above_hull_meV_per_atom": 83, "band_gap_eV": 0.0, "band_gap_with_spin_orbit_eV": 0.0, "magnetic_order": "ferromagnetic"}, "notes_on_the_results": {"notes": ["Both edges belong to the majority spin."]}, "run_times": {"this_property": ["HSE06 single point with band energies, 4 runs (14 atoms, 54 k-points, spin-polarised): from 57 s (bands at 5 k-points) to 78 s (bands at 10 k-points) on 32 vCPUs (AMD EPYC), summing to 4.4 min.", "PBEsol+U single point, 2 runs (14 atoms, 12 k-points, spin-polarised): 9 to 11 s each on 4 vCPUs (AMD EPYC).", "PBEsol+U search for the lowest filling of the orbitals (14 atoms, 12 k-points, spin-polarised, light settings): 58 s on 4 vCPUs (AMD EPYC).", "Together these used 2.5 vCPU-hours."]}}